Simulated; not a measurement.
{"formula": "Rb3Na2HgF9", "space_group": "P-3m1", "property": "orbital make-up of the electronic states", "method": {"name": "r²SCAN, with Löwdin's projections of the states", "program": "our DFT code", "known_error": "In our tests on 61 crystals, our DFT code and VASP agreed within 0.05 eV on a centre and 1 point on a share nine times in ten, but another choice of orbitals often changes a share by 10 to 60% of itself, and typically moves a centre by 0.1 eV, or by 0.3 for an early metal's d and 0.7 for a metal's p."}, "notes": ["Our DFT code projects the states on free atoms' orbitals, made orthogonal by Löwdin's method, and our own script averages over energy, so counts and shares are approximate.", "A shell's centre is the mean energy of the middle 80% of its filled states, over all its element's atoms, and its marks are the means around their 10% and 90% points. Its count includes its share of the bonds, so a formally empty shell has one too.", "What a shell has below the lowest energy that is counted, as in the 2s bands of N, O and F, is left out, so its count can be short.", "Energies are from the Fermi level, and states are counted down to −12 eV, or −17 for Rb 4p and Hg 5d. A shell may have gaps between its marks, so its centre is a mean and needn't be a level. Weight in a distant band can pull a mark far out, and the centre too.", "Densities of states are of both spins, and are converged to about 5%, except beside narrow peaks and in dips. Those at the Fermi level are averaged over about 0.1 eV, so beside a steep edge they take in its tail.", "The empty d shell of Rb isn't projected on, though those of Ca, Sr and Ba are. So the other atoms' figures take in part of that weight, and can read up to about a fifth higher than they would beside one of those three.", "The rest of the states lies in shells that aren't named, such as most elements' outer s, or in no orbital, as between the atoms. Most metals' empty p shells aren't projected on, so their neighbours' counts and shares take in part of that weight.", "These states are calculated without spin–orbit coupling, which would split Hg 5d and Rb 4p.", "The remaining notes are on the crystal's structure and ground state.", "Without a U, r²SCAN can turn an insulating oxide or halide with moments into a metal.", "r²SCAN can give a metal moments that are too large, or that the real one lacks, and can choose the wrong order."], "caution": "The crystal's structure or ground state is in some doubt; see the notes after the results.", "values": {"filled_shells": {"Rb 4p": {"electrons_per_atom": 6.0, "centre_eV": -7.72, "lower_mark_eV": -7.9, "upper_mark_eV": -7.5}, "Hg 5d": {"electrons_per_atom": 9.3, "centre_eV": -6.3, "lower_mark_eV": -7.5, "upper_mark_eV": -2.5}, "F 2p": {"electrons_per_atom": 5.7, "centre_eV": -1.99, "lower_mark_eV": -4.5, "upper_mark_eV": -0.4}}, "states_at_the_fermi_level_per_eV_per_atom": 0.57, "mean_states_per_eV_per_atom_in_ranges_from_the_fermi_level": {"−1.5 to 0 eV": 0.89, "−0.3 to 0 eV": 0.74, "0 to 0.3 eV": 0.45, "0 to 1.5 eV": 0.09}, "shares_at_the_fermi_level_percent": {"F 2p": 87, "Hg 5d": 11, "the rest": 1}, "states_at_the_fermi_level_per_eV_per_atom_of_its_element": {"Hg 5d": 0.96, "F 2p": 0.83}}, "structure": {"cell": {"a": 6.177, "c": 7.638}, "sites": [["Rb", "1a", 0, 0, 0], ["Rb", "2d", "1/3", "2/3", 0.2847], ["Na", "2d", "1/3", "2/3", 0.8381], ["Hg", "1b", 0, 0, 0.5], ["F", "3e", 0.5, 0, 0], ["F", "6i", 0.1596, 0.8404, 0.6591]], "relaxed_in": "r²SCAN", "starting_structure": "a calculated one from the Alexandria database"}, "ground_state": {"method": "r²SCAN", "program": "our DFT code", "energy_above_hull_meV_per_atom": 22, "magnetic_order": "ferromagnetic"}, "notes_on_the_results": {"notes": ["Within 1.5 eV of the Fermi level the density of states, per eV and atom and averaged over about 0.1 eV, is highest (1.85) at −0.65 eV. It stays above half of that from −0.83 to −0.33 eV. Within 1.5 eV of the Fermi level it is lowest (0.000) at the upper end of that range.", "The remaining notes are on the crystal's structure and ground state.", "The Hg ions lie on a symmetry axis and, by a rough count from the net moment, may have their d level partly filled. Uniform strains that split it led to no clearly lower state, but no run started from a Jahn–Teller distortion that alternates from ion to ion. So r²SCAN could have missed a gap that needs such a distortion, or an order of the orbitals or charges.", "The ground state's Fermi level lies about 0.2 eV below a gap of about 4.4 eV, with 2 holes between them for every 15 atoms."]}, "run_times": {"this_property": ["Our DFT code, r²SCAN single point with density of states (15 atoms, 245 k-points, 1,296-point k-mesh for the density of states, spin-polarised): 59 s on 16 vCPUs (Intel Xeon)."]}}